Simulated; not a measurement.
{"formula": "NaPuVBr6", "space_group": "P-31c", "property": "refractive index and optical absorption", "method": {"name": "r²SCAN+U+rVV10 by independent particles, moved to HSE06's gap, without excitons, local fields, phonons or spin–orbit coupling", "program": "dft", "known_error": "We have no test on magnets, and in our tests on 54 other crystals with direct gaps over 1.2 eV, it missed the refractive index measured below the gap by 3% on average."}, "notes": ["Spin–orbit coupling, which is left out, splits a partly filled f shell, and may change the gap and this spectrum markedly.", "The onsets share the error of HSE06's gap. We have no test on such magnets, and in our tests on four magnetic dioxides of actinides HSE06 missed the measured gap by 0.3 eV on average.", "The remaining notes are on the crystal's structure and ground state.", "A partly filled 5f shell has several states in r²SCAN, and a calculation can end in one that is up to 0.1 eV per atom above the lowest, with another gap and another ranking of the magnetic orders.", "r²SCAN puts the filled 5f levels of plutonium too high and the empty ones too low, so the real gap may be much wider than r²SCAN's, as it was by 1.5 to 2 eV in our tests of three dioxides.", "With spin–orbit coupling a gap in r²SCAN+U+rVV10 is usually too narrow, so it needn't be nearer the real one than the gap without.", "r²SCAN+U+rVV10 can choose the wrong magnetic order, or give one to a crystal that really has none."], "caution": "Some of these results are doubtful; see the notes after them.", "structure": {"cell": {"a": 6.988, "c": 12.836}, "sites": [["Na", "2b", 0, 0, 0], ["Pu", "2c", "1/3", "2/3", 0.25], ["V", "2d", "2/3", "1/3", 0.25], ["Br", "12i", 0.0242, 0.3613, 0.628]], "relaxed_in": "r²SCAN+U+rVV10 (U = 1 eV on V)", "starting_structure": "a calculated one from the Alexandria database"}, "values": {"refractive_index_at_long_wavelengths": 1.85, "electronic_permittivity": 3.43, "refractive_index_at_589_nm": 1.9, "refractive_index_at_589_nm_by_polarisation": {"across c": 1.93, "along c": 1.85}, "birefringence_at_long_wavelengths": 0.061, "birefringence_at_589_nm": 0.086, "abbe_number": null, "onset_of_direct_absorption_at_1_per_μm_eV": 2.82, "onset_above_band_gap_eV": 0.11, "onset_of_direct_absorption_at_10_per_μm_eV": 5.09, "direct_absorption_at_589_nm_per_μm": 0, "efficiency_of_an_ideal_solar_cell_0.5_μm_thick_by_direct_absorption_percent": 5.4}, "ground_state": {"method": "r²SCAN+U+rVV10", "program": "dft", "energy_above_hull_meV_per_atom": 33, "magnetic_order": "ferromagnetic", "kind_of_order_is_decided_in_this_method": false}, "notes_on_the_results": {"notes": ["Every transition is moved up by 1.61 eV, which makes the least direct gap 2.72 eV, as in HSE06. That is also its band gap, to within 0.02 eV.", "The transition across r²SCAN+U+rVV10's least direct gap, at M, is forbidden or nearly so: its Kane energy 2|p|²/m is under 0.01 eV. No transition at that point up to 3.0 eV higher has a mean Kane energy of 1 eV.", "Some polarisation reaches 1 per μm at 2.81 eV, and at 3.21 eV all of them do, a spread of 0.40 eV. By axis, it is first reached at 2.81 eV across c and 3.20 eV along c.", "Up to 10 eV, the mean ε₂, smoothed by 0.1 eV, has peaks of 0.58 at 3.1 eV, 1.7 at 5.4 eV and 4.7 at 7.8 eV.", "The mean index rises by 0.0526 from 656 to 486 nm, for an Abbe number of 17.1, which doesn't count, since the crystal absorbs at or near those wavelengths.", "Sunlight (AM1.5G) offers 3.9 mA/cm² above the band gap of 2.71 eV, of which a film 500 nm thick on a mirror, with no reflection at its front, absorbs 2.4. With only the radiative loss of a perfect absorber with that gap, a film's efficiency would be 5.4%. That is as uncertain as the absorption near the edge.", "The shift exceeds the gap that it corrects, so the strength of the absorption near the edge is uncertain. Where that absorption is strong, the index is uncertain too, even at long wavelengths. In a magnet one shift for all transitions is crude, and those within an ion's own shell, which colour many such crystals, are missing. Its magnetic order, with its orbitals, has less symmetry than the given structure, and so adds to any difference between polarisations. Domains, or warmth, would average that part out. With Pu, spin–orbit coupling could lower the edge by anything from almost nothing to about 1.2 eV, and no value from this spectrum is corrected for that. If p, d or f levels of Pu form a band edge, spin–orbit coupling mixes them, which can brighten a weak or forbidden transition, though not one that parity forbids, and can shrink the spread between polarisations. r²SCAN+U+rVV10 misplaces the f levels of Pu, so the transitions from or to them are unreliable.", "The order of its spins splits polarisations that the given structure makes alike, so the spread of the onsets is unsure, and the birefringence may owe something to that order.", "The remaining notes are on the crystal's structure and ground state.", "The ground state's moments on plutonium are the spins alone, without the orbital moments that spin–orbit coupling brings. The real moments on plutonium, and their order, may be quite different, or they may vanish.", "The magnetic order is undecided, since the lowest states are too close to rank with confidence.", "A distortion to a lower symmetry strains the crystal by up to 0.2% and shifts atoms by up to 0.01 Å, which is averaged out in the structure that is given."]}, "run_times": {"this_property": ["HSE06 single point with band energies (18 atoms, 18 k-points, bands at 7 k-points, spin-polarised): 18 min on 16 vCPUs (Intel Xeon).", "HSE06 single point with band energies (18 atoms, 18 k-points, bands at 7 k-points, spin-polarised): 16 min on 32 vCPUs (Intel Xeon).", "PBEsol+U single point, 2 runs (18 atoms, 9 k-points, spin-polarised): 74 to 77 s each on 4 vCPUs (Intel Xeon).", "PBEsol+U single point (18 atoms, 9 k-points, spin-polarised): 57 s on 16 vCPUs (Intel Xeon).", "PBEsol+U search for the lowest filling of the orbitals (18 atoms, 9 k-points, spin-polarised, light settings): 12 min on 4 vCPUs (Intel Xeon).", "r²SCAN+U+rVV10 single point with independent-particle optics, 2 runs (18 atoms, 75 k-points, spin-polarised): 9.4 min (1 k-point for the optics, 63 empty bands) and 34 min (129 empty bands, k·p interpolation between the k-points) on 16 vCPUs (Intel Xeon).", "Together these used 26 vCPU-hours."]}}